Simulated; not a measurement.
{"formula": "PtGeO4", "space_group": "C2/m", "property": "spin–orbit splittings at the band edges", "method": {"name": "r²SCAN with spin–orbit coupling", "program": "dft", "known_error": "In our tests on 11 semiconductors with no atom heavier than tellurium, r²SCAN's split-off energies were typically 5% under the measured ones (in Carrier and Wei, arXiv:cond-mat/0403409), while its gaps are usually too narrow, and its spin splittings have had only one test against measurement (Sakano et al., arXiv:1205.3005)."}, "notes": ["The bands, and so the gap, were made self-consistent with spin–orbit coupling, with no atom moved.", "The crystal has an inversion, which with time reversal keeps every level twofold, so no band's spins are split.", "Coordinates of k are in the reciprocal axes of the conventional cell.", "The remaining notes are on the crystal's structure and ground state.", "In our tests on compounds of Rh, Ir, Pd, Pt or Au with oxygen or a halogen, the gap in r²SCAN+rVV10 was typically 30 to 50% narrower than HSE06's, which may itself be too wide."], "structure": {"cell": {"a": 10.161, "b": 2.978, "c": 5.186, "beta": 121.25}, "sites": [["Pt", "2a", 0, 0, 0], ["Ge", "2d", 0, 0.5, 0.5], ["O", "4i", 0.1098, 0, 0.4546], ["O", "4i", 0.3899, 0, 0.0705]], "relaxed_in": "r²SCAN+rVV10", "starting_structure": "a calculated one from the Alexandria database"}, "values": {"r²SCAN_gap_without_the_coupling_eV": 2.23, "r²SCAN_gap_with_the_coupling_eV": 2.27, "valence_top_at": "near k = (0.02, 0.27, −0.5)", "conduction_bottom_at": "zone-boundary point k = (0, 0, 0.5)", "valence_spin_splitting_meV": 0, "valence_spin_splitting_coefficient_α_eV_Å": 0, "conduction_spin_splitting_meV": 0, "conduction_spin_splitting_coefficient_α_eV_Å": 0}, "ground_state": {"method": "r²SCAN+rVV10", "program": "dft", "energy_above_hull_meV_per_atom": 119, "magnetic_order": "none"}, "notes_on_the_results": {"notes": ["Without the coupling, neither edge is a threefold level that lies clear of the other bands, so no split-off energy is given."]}, "run_times": {"this_property": ["r²SCAN single point, 2 runs (6 atoms): 5 s (135 k-points) and 8 s (560 k-points) on 4 vCPUs (AMD EPYC).", "r²SCAN single point with band energies, 2 runs (6 atoms, 135 k-points): 6 s (bands at 15 k-points) and 10 s (bands at 216 k-points) on 4 vCPUs (AMD EPYC).", "r²SCAN+SOC single point with band energies (6 atoms, 135 k-points, with a search for the band edges over many further k-points): 9 s on 16 vCPUs (AMD EPYC).", "Together these used 4.3 vCPU-minutes."]}}